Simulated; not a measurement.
{"formula": "K2BaCr2O8", "space_group": "R-3m", "property": "spin–orbit splittings at the band edges", "method": {"name": "r²SCAN with spin–orbit coupling", "program": "dft", "known_error": "In our tests on 11 semiconductors with no atom heavier than tellurium, r²SCAN's split-off energies were typically 5% under the measured ones (in Carrier and Wei, arXiv:cond-mat/0403409), while its gaps are usually too narrow, and its spin splittings have had only one test against measurement (Sakano et al., arXiv:1205.3005)."}, "notes": ["The bands, and so the gap, were made self-consistent with spin–orbit coupling, with no atom moved.", "The crystal has an inversion, which with time reversal keeps every level twofold, so no band's spins are split.", "Coordinates of k are in the reciprocal axes of the conventional cell.", "The remaining notes are on the crystal's structure and ground state.", "In a chromate or an alkali metal's vanadate, the gap in r²SCAN can be too wide, as four were by 15 to 23% in our tests."], "values": {"r²SCAN_gap_without_the_coupling_eV": 3.23, "r²SCAN_gap_with_the_coupling_eV": 3.23, "valence_top_at": "Γ", "conduction_bottom_at": "zone-boundary point k = (0.5, 0, 0.5)", "valence_spin_splitting_meV": 0, "valence_spin_splitting_coefficient_α_eV_Å": 0, "conduction_spin_splitting_meV": 0, "conduction_spin_splitting_coefficient_α_eV_Å": 0}, "structure": {"cell": {"a": 5.698, "c": 21.536}, "sites": [["K", "6c", 0, 0, 0.2011], ["Ba", "3a", 0, 0, 0], ["Cr", "6c", 0, 0, 0.4062], ["O", "6c", 0, 0, 0.33], ["O", "18h", 0.157, 0.843, 0.5688]], "relaxed_in": "r²SCAN", "starting_structure": "a calculated one from the Materials Cloud three-dimensional crystals database, as copied in the data set Massive Atomic Diversity"}, "ground_state": {"method": "r²SCAN", "program": "dft", "energy_above_hull_meV_per_atom": 0, "magnetic_order": "none"}, "notes_on_the_results": {"notes": ["Without the coupling, neither edge is a threefold level that lies clear of the other bands, so no split-off energy is given."]}, "run_times": {"this_property": ["r²SCAN+SOC single point with band energies (13 atoms, 4×4×4 k-mesh, with a search for the band edges over many further k-points): 8 s on 16 vCPUs (AMD EPYC)."]}}